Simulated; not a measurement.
{"formula": "CsCr3V2Se8", "space_group": "C2/m", "property": "magnetic ordering temperature, exchange couplings and magnons", "method": {"name": "r²SCAN fit to collinear orders' energies, with a classical Monte Carlo", "program": "The DFT code and UppASD 6.0.2", "known_error": "On insulators in our tests, it came within a quarter of the measured ordering temperature for 8 of 17, and was mostly too high."}, "notes": ["These values belong to the calculated collinear order, which may well not be the real one, and another order would have others.", "The couplings are from the energies of collinear orders, with the relaxed crystal held. 24 runs were made, in cells of up to 28 atoms. The k-meshes have 36 to 80 points.", "The magnons are from linear spin-wave theory without anisotropy.", "The Curie–Weiss temperature is much rougher than an ordering temperature, and can have the wrong sign where couplings compete.", "A coupling's neighbours are the number of such pairs that an atom of its first site has, on average.", "For Cr, Mn, Fe and Ni, r²SCAN's couplings are about 1.2 to 2.2 times too strong (judging by Alaei et al., arXiv:2504.15764). Classical spins order too low, which partly hides that in the temperature.", "An element's sites are numbered as they come in the structure.", "The remaining notes are on the crystal's structure and ground state.", "r²SCAN can choose the wrong magnetic order, or give one to a crystal that really has none."], "caution": "Some of these results are doubtful; see the notes after them.", "structure": {"cell": {"a": 19.127, "b": 3.71, "c": 9.047, "beta": 105.6}, "sites": [["Cs", "2a", 0, 0, 0], ["Cr", "2d", 0, 0.5, 0.5], ["Cr", "4i", 0.1614, 0, 0.4882], ["V", "4i", 0.2122, 0, 0.8526], ["Se", "4i", 0.0764, 0, 0.6547], ["Se", "4i", 0.2593, 0, 0.3364], ["Se", "4i", 0.3359, 0, 0.012], ["Se", "4i", 0.4108, 0, 0.6637]], "relaxed_in": "r²SCAN", "starting_structure": "a calculated one, made by putting other elements into a structure from the Materials Project or the Crystallography Open Database and relaxing it with the learned potential PET-OMat"}, "values": {"neel_temperature_K": null, "mean_field_temperature_K": 774, "curie_weiss_temperature_K": 371, "model_keeps_the_order": true, "magnon_bandwidth_meV": 321, "fastest_magnon_speed_km_per_s": 7.5, "slowest_magnon_speed_km_per_s": 3.2, "mean_spins_with_what_they_induce_μB": {"Cr1": 3.0, "Cr2": 3.0, "V": 2.0}, "chief_couplings": [{"pair": "Cr2–V", "distance_Å": 3.18, "neighbours": 1, "spins": "opposed", "J_meV": -7.8}, {"pair": "Cr2–V", "distance_Å": 4.77, "neighbours": 2, "spins": "parallel", "J_meV": 5.1}, {"pair": "Cr2–V", "distance_Å": 4.88, "neighbours": 2, "spins": "opposed", "J_meV": 4.5}, {"pair": "Cr2–V", "distance_Å": 6.09, "neighbours": 2, "spins": "opposed", "J_meV": -5.3}, {"pair": "V–V", "distance_Å": 3.25, "neighbours": 2, "spins": "parallel", "J_meV": 75.2}, {"pair": "V–V", "distance_Å": 3.71, "neighbours": 2, "spins": "parallel", "J_meV": 23.6}, {"pair": "Cr1–Cr2", "distance_Å": 3.63, "neighbours": 4, "spins": "parallel", "J_meV": 14.9}, {"pair": "Cr1–Cr2", "distance_Å": 6.45, "neighbours": 2, "spins": "opposed", "J_meV": -1.8}, {"pair": "Cr1–Cr1", "distance_Å": 3.71, "neighbours": 2, "spins": "parallel", "J_meV": 5.2}, {"pair": "Cr2–Cr2", "distance_Å": 3.71, "neighbours": 2, "spins": "parallel", "J_meV": 16.3}, {"pair": "Cr1–V", "distance_Å": 4.81, "neighbours": 4, "spins": "opposed", "J_meV": 1.5}]}, "ground_state": {"method": "r²SCAN", "program": "dft", "energy_above_hull_meV_per_atom": 0, "magnetic_order": "antiferromagnetic", "kind_of_order_is_decided_in_this_method": false}, "notes_on_the_results": {"notes": ["They are fitted to E = −Σ J e·e over pairs of unit vectors, so a positive J favours parallel spins. There are 16 couplings, out to 7.0 Å, which take in those of longer bonds. Of the couplings, 5 are too small to tell from none, and taken as none. The fit has no separate term for 3 bonds within that reach, the shortest at 6.17 Å, so their couplings are either missing or taken in by others. The model lacks a coupling between spins two steps apart along a row of neighbours, at 7.4 Å, which no order in a merely doubled cell can show. The fit misses the energies by 1.0 meV per spin, where those energies span 98 meV per spin. So large a misfit could hide weak couplings that matter, so the results are rough.", "All of one atom's couplings add up to: Cr1 +67.4, Cr2 +83.6, V +214 meV. In such a sum each counts as positive where it favours this order. In the model, parallel spins lie 6.5 meV per spin above this order, with the structure held.", "In the model this order is stable against every small turn, so no spiral, canting or other order lies lower. But the coupling that the model lacks, two steps along a row, can turn such an order into a spiral, and usually lowers the ordering temperature. So a spiral isn't ruled out for the crystal.", "In a classical Monte Carlo (UppASD) it orders at 239 K, against 774 K in mean field. Many other orders have almost the same energy, and the order in which the simulated sample began may only be frozen in, so the Monte Carlo's figure is an upper bound.", "With the same couplings, quantum spins that all had one S would have mean-field and Curie–Weiss temperatures (S + 1)/S times as large as these classical ones. But the model's moments differ in size, and if the real spins do too, no such factor holds.", "The remaining notes are on the crystal's structure and ground state.", "The magnetic order is undecided, since the lowest states are too close to rank with confidence.", "The gap depends on the order: in r²SCAN and on the same k-points, another state, with a net moment of 13.0 μB per formula unit, has a gap that is 0.09 eV narrower.", "Without a U, the gap in r²SCAN of a compound with moments on an open d shell can be several times too narrow."]}, "run_times": {"this_property": ["r²SCAN single point, 24 runs (spin-polarised): from 16 s (14 atoms, 80 k-points) to 2.5 min (28 atoms, 36 k-points) on 16 vCPUs (Intel Xeon), summing to 23 min.", "UppASD, classical Heisenberg Monte Carlo temperature scan with the model's ground state and spin waves (10 spins and 62 couplings per cell, supercells of some thousands of spins): 30 s on 16 vCPUs (AMD EPYC).", "Together these used 6.1 vCPU-hours."]}}